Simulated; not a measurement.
{"formula": "Y3Pd4Al2", "space_group": "C2/m", "property": "optical response and colour of a metal", "method": {"name": "r²SCAN", "program": "dft", "known_error": "In our tests on 21 metals, its reflectance near 633 nm missed the measured one by 4 percentage points in the median, but by 19 to 28 in copper, TiN and AuAl₂, and in an earlier test by 38 in VN."}, "notes": ["The spectrum is that of independent particles, without local fields or spin–orbit coupling. The free electrons' damping isn't calculated, but taken as 0.1 eV. The transitions between bands are smeared by 0.1 eV, and their lifetimes, which would smooth peaks and dips, are left out.", "A reflectance is a flat surface's at normal incidence, and the colour is that of its mirror reflection in daylight. They and ε are means over polarisations. The film is free-standing and has that mean ε, and the sunlight is AM1.5G. The sphere is far smaller than the wavelength, and a value for a range is a mean over photon energy.", "The lowest plasmon is taken as the first energy at which ε₁ rises through zero with an ε₂ under 2, or under 5 if that zero is sharp. The strongest peak of energy loss can lie far higher. Over 8 eV ε₁ often grazes zero, so the plasmon can be many eV wide, and another zero could have counted. Its energy hasn't been tested against measurement."], "structure": {"cell": {"a": 9.948, "b": 4.254, "c": 8.708, "beta": 96.38}, "sites": [["Y", "2a", 0, 0, 0], ["Y", "4i", 0.3755, 0, 0.6148], ["Pd", "4i", 0.0874, 0, 0.6361], ["Pd", "4i", 0.2826, 0, 0.9086], ["Al", "4i", 0.3236, 0, 0.2091]], "relaxed_in": "r²SCAN", "starting_structure": "a calculated one from the Alexandria database"}, "values": {"unscreened_plasma_energy_of_free_electrons_eV": 3.9, "least_unscreened_plasma_energy_over_polarisations_eV": 2.79, "polarisation_of_plasmon_and_onset": "in the direction in which the crystal conducts best", "lowest_plasmon_eV": 12.37, "interband_onset_eV": null, "reflectance_percent": {"450 nm": 40, "550 nm": 55, "633 nm": 61, "650 nm": 63}, "permittivity_at_633_nm": {"ε1": -6.7, "ε2": 11}, "interband_ε2": {"0.5 eV": 102, "0.75 eV": 55, "1 eV": 29, "1.25 eV": 22, "1.5 eV": 17, "2 eV": 10, "3 eV": 7.0, "5 eV": 7.2}, "plasmonic_quality_−ε1/ε2_at_633_nm": 0.61, "colour_CIELAB": {"L*": 79, "a*": -1, "b*": 15, "C*": 15}, "sunlight_absorbed_by_an_opaque_piece_percent": 37, "daylight_through_a_10_nm_film_percent": 40, "width_of_hyperbolic_range_eV": 0.0, "absorption_of_a_small_sphere_in_water_um2_per_um3": {"400 to 700 nm": 29, "700 to 1350 nm": 5.4}, "mean_interband_ε2_from_800_to_2500_nm": 40}, "ground_state": {"method": "r²SCAN", "program": "dft", "energy_above_hull_meV_per_atom": 42, "magnetic_order": "none"}, "notes_on_the_results": {"notes": ["The free electrons' plasma energy is 3.90 eV (5.0 along b, 3.6 along c and 2.8 perpendicular to the bc plane). The plasmon is given for light polarised in the direction in which the crystal conducts best. That polarisation's ε₁ first rises through zero at 3.11 eV, but with an ε₂ of 5.7 that is too damped to count as a plasmon. The lowest zero that is sharp, or has little loss, is the plasmon at 12.37 eV.", "For light polarised in the direction in which the crystal conducts best, the ε₂ of the transitions between bands is already over 1 at 0.3 eV, the lowest energy that is looked at, so no onset is given. A clear window, in which it stays under 1 just above the plasmon, is looked for only where the plasmon lies under 5 eV.", "At 633 nm, by axis, ε is −9.4 + 7.9i along b, −5.5 + 12i at 20° from c and −5.1 + 13i at 14° from a. Depending on the polarisation, the reflectance runs from 56 to 69%, a contrast of 13 points.", "The absorption of a small sphere of it in water has no strong, clear peak between 0.5 and 5 eV, but rises to 64 μm² per μm³ by 5 eV. The sphere's plasmon needs ε₁ near −3.5 and a small ε₂.", "From 2.59 eV to 3.79 eV, ε₁ is negative for one polarisation and positive for another, and that is the widest of several such stretches. But to count as hyperbolic it has to be larger in size than ε₂ in both, and no such range is 0.05 eV wide. Within that stretch it comes nearest at 2.85 eV, where ε is −2.4 + 8.5i at 47° from a and 1.9 + 6.5i at 41° from c."]}, "run_times": {"this_property": ["r²SCAN single point with independent-particle optics (9 atoms, 360 k-points, 145 bands, k·p interpolation between the k-points): 2.6 min on 4 vCPUs (AMD EPYC)."]}}